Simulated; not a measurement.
{"title": "Electromigration: the electrons' wind on Pt as it jumps into a vacancy of PtSi", "method": "Plane-wave PAW DFT, at 570 eV with a Fermi–Dirac smearing of 0.1 eV and no spin–orbit coupling, in a cell of 128 sites at the cold lattice. PBEsol relaxed this named jump's ends, from shaken starts, and its path, by a nudged elastic band of five images that also tried three routes to the side, and searched its start and top for lower electronic states. Other routes through the crystal weren't searched here. On a spline through that band, and with no further relaxation, 13 images gave self-consistent Hamiltonians on 4×4×4 k-points, which the program projected on s, p and d orbitals on 2×2×2. The highest energy is that of a parabola through the top three. The wind is from our own script, and not from that program. It sets each Hamiltonian into the infinite crystal, solves for the scattered waves at the Fermi level (broadened by 0.06 eV) to all orders, fills them as a current would with one relaxation time for all, and sums their work on the atom and its yielding neighbours. Between images it interpolates the Hamiltonians by a cubic, and takes more points of that wherever the force peaks. r²SCAN, RPBE and LAK take the same path, scaled to each one's own volume of the crystal, and start from the same spin state. This is a jump in the bulk, whereas atoms in a thin line mostly move along its boundaries and faces. LAK's energies aren't given.", "our tests": "From cells of 64 sites to ones of 108 or 125, r²SCAN's K changed by 1 to 11% for the own atoms of Al, Cu and Mo, by 9 µΩ·cm (over half of a value near zero) for Rh's, and by 40% for Ni in NiAl. From about 100 sites to twice as many, it changed by 7% for that jump and by 4% for one of Al in CuAl2. Twice as many images changed it by 2% or less for Mn in Cu and Nb in Al3Nb, by 3 and 12 µΩ·cm (17% and nearly all, of values near zero) for Ir in IrAl and Rh in RhSi, and by 6 to 48% for Co in Cu, Rh, Ir, W and Co2Si, whose electronic state seems to switch on the way. A band of 11 images changed it by at most 5% in five crooked jumps, and twice the broadening raised Mo's by 11%. On unrelaxed jumps in PBEsol, a rough second route through the program's own linear response gave the force at the top within about 15% in Cu and Al and 35% in Mo. The single relaxation time is untested, and matters most where electrons and holes nearly cancel.", "lab check": "This method missed its lab check. Against 14 firmly measured effective charges times resistivities, nearly all in noble or simple metals, the main method had the wrong sign in 1 (sodium, whose cold cell distorted), and erred by a factor of 1.7 on average, with a wrong sign counted as tenfold. Against 14 less certain ones it had the wrong sign in 4, and the factor was 3.3. In transition metals its sign was wrong in 3 of 4. Most measurements include the direct force, and laboratories differ severalfold. We found none for Ru, Mo, Rh, Ir, W or a compound.", "host": {"formula": "PtSi", "structure": "MnP type", "space group": "Pnma (62)", "a, b and c in PBEsol, Å": [5.58, 3.608, 5.919], "note": "In r²SCAN this crystal distorted by about 0.1 Å throughout its point defects' cells, so PBEsol relaxes it, and the other functionals only take that structure. In our separate runs the perfect crystal also has imaginary harmonic phonons in r²SCAN and RPBE, and very slight ones in PBEsol, though they hadn't converged with their meshes."}, "jump": {"sites": "from the Pt site to another", "length, Å": 2.9, "in units of a, b and c": [0.01, -0.5, -0.38], "its path, in PBEsol": "With its copies this jump leads only along chains. By itself it then carries matter only that way, so K along the jump needn't be that of the drift."}, "result": {"about": "K is the current's work over the whole jump, divided by the jump's length, the charge e and the current density. It's negative where the atom is pushed along the electrons' flow, towards the anode, and K over the metal's resistivity is the wind's part of this jump's effective charge Z*. The field's direct force isn't in it. An element's measured Z* combines all the jumps that carry it through the crystal, and a solute's also has the flow of vacancies around it.", "the wind's coefficient K, in µΩ·cm, for a current along the jump": {"PBEsol": -282, "r²SCAN": -275, "RPBE": -290, "LAK": -272}, "K with the Fermi level 0.05 eV lower and higher, in PBEsol": [-290, -272], "direction": "As calculated, with the current along the jump, the wind pushes it along the electrons' flow in each method, and their range is 6% of their mean. K's real sign may be the opposite, since this method often had the wrong sign against the few, uncertain measurements in transition metals.", "K for other currents, over the jump's length in their direction, in PBEsol": {"along b": -454, "along c": -172}, "the size of its mean force at 10 MA/cm², in PBEsol, eV/µm": 0.28, "the highest energy over the start, with no current, eV": {"PBEsol": 1.66, "r²SCAN": 1.66, "RPBE": 1.49}, "rates": {"about": "The common logarithm of (kT/h) exp(−E/kT), per second, for this jump once the vacancy is there, with the highest energy as E. The prefactor is assumed, so it may be a power of ten or two off. In our tests, larger cells changed such barriers by up to 7%, or by up to about 2.5 powers of ten at 105 °C.", "105 °C": {"PBEsol": -9.2, "r²SCAN": -9.2, "RPBE": -7.0}, "400 °C": {"PBEsol": 0.7, "r²SCAN": 0.7, "RPBE": 2.0}}}, "along the path, in PBEsol": {"the atom's progress along the jump at each image, Å": [0.02, 0.18, 0.37, 0.59, 0.85, 1.12, 1.41, 1.7, 2.0, 2.29, 2.55, 2.74, 2.89], "energy at each image, eV": [0.0, 0.11, 0.39, 0.8, 1.19, 1.51, 1.66, 1.5, 1.11, 0.66, 0.3, 0.08, 0.0], "K in each stretch between images, µΩ·cm": [701, 445, -186, -677, -723, -746, -692, -610, -439, -28, 355, 449], "its nearest atoms in PBEsol, Å": {"at the start": ["2 Si at 2.42", "1 Si at 2.47", "1 Si at 2.51", "1 Si at 2.52", "1 Si at 2.65", "2 Pt at 2.86", "1 Pt at 2.87"], "at the top": ["1 Si at 2.31", "1 Si at 2.32", "1 Si at 2.41", "1 Pt at 2.75"]}, "the whole defect's resistivity, µΩ·cm per at.%": {"by our script, with Ziman's formula, along the jump": {"at the start": 41.1, "at the middle image": 70.1}, "at the start, as a mean over directions": {"by that formula": 38.5, "by the program's own solver, in PBEsol": 35.6}}}, "series": ["The electrons' wind on the host atoms in conductors for wiring"], "structures, in PBEsol": {"crystal": {"primitive vectors, Å": [[0.0, -3.6078, 0.0], [-5.5804, 0.0, 0.0], [0.0, 0.0, -5.9187]], "atoms, Å": ["Si -1.7996 -2.7058 -2.4607", "Si -3.7808 -0.9019 -3.4579", "Si -4.5898 -2.7058 -0.4986", "Si -0.9906 -0.9019 -5.42", "Pt -2.8051 -2.7058 -4.7822", "Pt -2.7753 -0.9019 -1.1365", "Pt -0.0149 -2.7058 -4.0958", "Pt -5.5654 -0.9019 -1.8229"], "supercell, in primitive vectors": [[-2, 2, 0], [-2, -2, 0], [2, 0, 2]]}, "the jump's two sites, Å": [[-2.8051, -2.7058, -4.7822], [-2.7753, -4.5097, -7.0551]], "the atom and its nearest at the start, from its first site": ["Pt 0.012 -0.034 0.007", "Si -0.98 -1.803 1.322", "Si -1.74 -0.014 -1.66", "Si -0.978 1.805 1.317", "Si 1.641 -1.805 -0.724", "Si 1.01 -0.009 2.319", "Si 1.822 1.787 -0.644", "Pt 2.787 -0.024 0.682", "Pt 0.055 1.657 -2.301", "Pt -2.778 0.005 0.689", "Pt 0.011 -3.569 0.005", "Pt 0.007 3.583 -0.038", "Si 0.956 -0.212 -3.558", "Pt 0.028 -1.802 3.644", "Pt 0.036 1.783 3.627", "Si 3.775 0.007 -1.627", "Si -3.736 -1.805 -0.639", "Si -3.743 1.8 -0.653", "Si -1.742 -3.595 -1.659"], "the atom and its nearest at the top, from its first site": ["Pt 0.329 -0.642 -1.291", "Si 2.047 -2.009 -0.563", "Si -1.882 -0.015 -1.616", "Si 1.028 -0.069 -3.52", "Pt 0.018 1.869 -2.366", "Si 1.73 1.717 -0.642", "Si -0.907 -1.419 1.183", "Pt -0.021 -3.295 0.007", "Pt 2.797 -1.825 -2.902", "Pt 2.766 -0.038 0.667", "Si 0.861 0.007 2.103", "Si 0.924 -3.32 -3.554", "Si -0.874 -1.914 -4.394", "Si 3.809 0.043 -1.638", "Si -1.775 -3.555 -1.654", "Si -0.965 1.623 1.274", "Pt -2.771 -1.809 -2.968", "Pt -2.811 0.042 0.649", "Pt 2.82 1.826 -2.977", "Pt -2.776 1.819 -2.966"]}, "run_times": ["PBEsol relaxation of the perfect crystal (8 atoms): 22 s on 8 vCPUs (AMD EPYC).", "PBEsol relaxations and nudged elastic band in the DFT code, in which at least one calculation stopped for want of memory (127 atoms): 5,393 s on 16 vCPUs (AMD EPYC).", "PBEsol relaxations and nudged elastic band in the DFT code (127 atoms): 165 s on one H200.", "PBEsol single points along a jump, with their models in local orbitals, in the DFT code (127 atoms): 9,451 s on 32 vCPUs (Intel Xeon).", "r²SCAN stresses of the perfect crystal, for its volume, in the DFT code (8 atoms): 45 s on 8 vCPUs (AMD EPYC).", "r²SCAN single points along a jump, with their models in local orbitals, in the DFT code (127 atoms): 23,251 s on 32 vCPUs (Intel Xeon).", "RPBE stresses of the perfect crystal, for its volume, in the DFT code (8 atoms): 37 s on 8 vCPUs (AMD EPYC).", "RPBE single points along a jump, with their models in local orbitals, in the DFT code (127 atoms): 10,492 s on 32 vCPUs (Intel Xeon).", "LAK stresses of the perfect crystal, for its volume, in the DFT code (8 atoms): 73 s on 8 vCPUs (Intel Xeon).", "LAK single points along a jump, with their models in local orbitals, in the DFT code (127 atoms): 14,572 s on 32 vCPUs (Intel Xeon).", "PBEsol residual resistivity in the DFT code (127 atoms): 499 s on 16 vCPUs (AMD EPYC)."]}